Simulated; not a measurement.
{"formula": "Ca2Co2As2N", "space_group": "C2/m", "property": "magnetocrystalline anisotropy and orbital moments", "method": {"name": "r²SCAN with spin–orbit coupling, in the projected form, by second variation, summed by tetrahedra", "program": "dft", "known_error": "On 20 ferromagnetic metals in our tests, given their measured structures and orders, it had the measured easy direction for 16 and the anisotropy constant within a factor of two for 10, but another order can reverse its sign. r²SCAN has no unique form for spins that can tilt. On 60 random magnets with small cells, in the DFT code but with smearing, older PAW data and coarser k-meshes, the spin–orbit part in its multicollinear form, which we trust less, differed from the projected form's by a median of 21%, and had the other sign for 6. In the projected form, second variation came within 10% of self-consistent runs for 56 of the 58 of those that had both."}, "notes": ["In the calculated order, spins are opposed in half of the Co–Co pairs at 2.85 Å and in all at 3.57 Å. The real crystal's pattern can be another.", "The anisotropy is for 0 K, and includes the dipolar energy. We haven't tested the orbital moments against measurements.", "The remaining notes are on the crystal's structure and ground state.", "A non-collinear magnetic order, of which none was calculated, may be lower.", "r²SCAN can give a metal moments that are too large, or that the real one lacks, and can choose the wrong order."], "caution": "The crystal's structure or ground state is in some doubt; see the notes after the results.", "values": {"anisotropy_constant_MJ_per_m3": 0.43, "anisotropy_energy_meV_per_magnetic_atom": 0.16, "easy_axis": "[0.23 1 −0.05]", "hard_axis": "[−0.69 1 −0.51]", "direction_is_clear_of_the_k_point_error": true, "orbital_moments_μB": {"spins along [0.23 1 −0.05]": {"Co": 0.076, "As": 0.001}, "spins along [0.18 0.44 1]": {"Co": 0.076, "As": -0.003}}}, "structure": {"cell": {"a": 10.981, "b": 3.791, "c": 6.823, "beta": 123.73}, "sites": [["Ca", "4i", 0.4456, 0, 0.7101], ["Co", "4i", 0.1809, 0, 0.0633], ["As", "4i", 0.1789, 0, 0.7166], ["N", "2a", 0, 0, 0]], "relaxed_in": "r²SCAN", "starting_structure": "a calculated one from the Alexandria database"}, "ground_state": {"method": "r²SCAN", "program": "dft", "energy_above_hull_meV_per_atom": 9, "magnetic_order": "antiferromagnetic"}, "notes_on_the_results": {"notes": ["Spin–orbit coupling is added to the collinear state by second variation. In r²SCAN the spin moments within atomic spheres are Co ±1.39 μB.", "The easiest direction is [0.23 1 −0.05]. Spins along [0.18 0.44 1] cost 0.157 meV per magnetic atom more, and along [−0.69 1 −0.51], the hardest, 0.269. The barrier between the first two is K = 0.43 MJ/m³, to within about 0.02 from the k-points and how they are summed. The order has less symmetry than the crystal, and this is for the domain whose spins are reversed by the shortest step along [110] and kept by that along [1 −1 0].", "In meV per magnetic atom, the energy along [0.18 0.44 1] less that along [0.23 1 −0.05] is made of +0.139 from spin–orbit coupling in second variation with smearing, +0.015 from removing the smearing and +0.003 from the dipolar fields between the atoms (without a sample's shape). Half the change in each element's spin–orbit energy is Ca +0.001, Co +0.123, As +0.016, N −0.005. That splits what two elements cause together equally between them, and would add up to the first part if second order were exact.", "Orbital moments are means over a site's atoms, projected on orthogonalised (Löwdin) atomic orbitals, in second variation, and positive where parallel to the atom's spin.", "The dipolar part is summed over the spin density of the run without spin–orbit coupling. It leaves out each atom's field on itself, taking an atom to be all the points that lie nearest to it.", "In its projected form, r²SCAN sees the spin density only along the direction that is being tested, so a tilt of the spins away from that direction has no exchange field.", "The finest k-mesh has 1,536 points. The directions' energies are summed on it by tetrahedra, which have no smearing but converge more slowly with the k-mesh. The density, the spin and orbital moments and the elements' shares have a Gaussian smearing of 0.1 eV. The PAW data and the cutoff, of 561 eV, are the defaults of the DFT code.", "The remaining notes are on the crystal's structure and ground state.", "In its magnetic order, a distortion strains the crystal by up to 0.8% and shifts atoms by up to 0.04 Å, which is averaged out in the structure that is given."]}, "run_times": {"this_property": ["r²SCAN single point (14 atoms, 192 k-points, spin-polarised): 51 s on 16 vCPUs (Intel Xeon).", "NumPy and SciPy, dipolar sum over the spin density: 6 s on 16 vCPUs (Intel Xeon).", "r²SCAN single point with force-theorem magnetic anisotropy, continued from the converged state (14 atoms, 192 k-points, 1,536-point k-mesh for the non-self-consistent bands, spin-polarised): 17 min on 16 vCPUs (Intel Xeon).", "Together these used 4.8 vCPU-hours."]}}